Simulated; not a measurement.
{"formula": "YPSe3S", "space_group": "P-1", "property": "orbital make-up of the electronic states", "method": {"name": "r²SCAN+rVV10, with Löwdin's projections of the states", "program": "our DFT code", "known_error": "In our tests on 61 crystals, our DFT code and VASP agreed within 0.05 eV on a centre and 1 point on a share nine times in ten, but another choice of orbitals often changes a share by 10 to 60% of itself, and typically moves a centre by 0.1 eV, or by 0.3 for an early metal's d and 0.7 for a metal's p."}, "notes": ["Our DFT code projects the states on free atoms' orbitals, made orthogonal by Löwdin's method, and our own script averages over energy, so counts and shares are approximate.", "A shell's centre is the mean energy of the middle 80% of its filled states, over all its element's atoms, and its marks are the means around their 10% and 90% points. Its count includes its share of the bonds, so a formally empty shell has one too.", "Energies are from the valence-band top, and states are counted down to −17 eV. A shell may have gaps between its marks, so its centre is a mean and needn't be a level. Weight in a distant band can pull a mark far out, and the centre too.", "The shares of the highest filled and the lowest empty state are means over any states that are degenerate with them. Those within 0.3 eV can differ, since a flatter band nearby can outweigh that state.", "The rest of the states lies in shells that aren't named, such as most elements' outer s, or in no orbital, as between the atoms. Most metals' empty p shells aren't projected on, so their neighbours' counts and shares take in part of that weight.", "The d shell of Y is wide enough to take in part of the neighbours' states, so its weight in the filled states can be too high.", "These states are calculated without spin–orbit coupling, which would split Se 4p.", "The remaining notes are on the crystal's structure and ground state.", "The gap in r²SCAN+rVV10 is typically 20 to 30% too narrow, by our tests."], "caution": "The crystal's structure or ground state is in some doubt; see the notes after the results.", "values": {"filled_shells": {"Y 4d": {"electrons_per_atom": 1.7, "centre_eV": null, "lower_mark_eV": null, "upper_mark_eV": -0.7}, "P 3p": {"electrons_per_atom": 2.9, "centre_eV": null, "lower_mark_eV": null, "upper_mark_eV": -3.9}, "Se 4p": {"electrons_per_atom": 4.4, "centre_eV": -2.03, "lower_mark_eV": -5.3, "upper_mark_eV": -0.4}, "S 3p": {"electrons_per_atom": 4.6, "centre_eV": -2.8, "lower_mark_eV": -5.7, "upper_mark_eV": -0.9}}, "shares_within_0.3_eV_of_the_valence_band_top_percent": {"Se 4p": 83, "S 3p": 8, "Y 4d": 5, "P 3p": 1, "the rest": 3}, "shares_within_0.3_eV_of_the_conduction_band_bottom_percent": {"Y 4d": 35, "Se 4p": 30, "S 3p": 5, "P 3p": 2, "the rest": 28}, "shares_of_the_highest_filled_state_percent": {"Se 4p": 84, "S 3p": 7, "Y 4d": 6, "the rest": 2}, "shares_of_the_lowest_empty_state_percent": {"Y 4d": 35, "Se 4p": 30, "S 3p": 4, "P 3p": 1, "the rest": 30}}, "structure": {"cell": {"a": 6.664, "b": 6.819, "c": 7.162, "alpha": 84.92, "beta": 88.39, "gamma": 80.21}, "sites": [["Y", "2i", 0.2122, 0.1963, 0.0662], ["P", "2i", 0.3076, 0.7704, 0.7986], ["Se", "2i", 0.0753, 0.0421, 0.7341], ["Se", "2i", 0.1225, 0.533, 0.7679], ["Se", "2i", 0.4276, 0.2614, 0.3846], ["S", "2i", 0.3949, 0.7772, 0.0727]], "relaxed_in": "r²SCAN+rVV10", "starting_structure": "a calculated one from the Open Quantum Materials Database"}, "ground_state": {"method": "r²SCAN+rVV10", "program": "our DFT code", "energy_above_hull_meV_per_atom": 15, "magnetic_order": "none"}, "notes_on_the_results": {"notes": ["Part of Y 4d lies far down, among the s bands, which pull its lower mark down to −11.5 eV, and can pull its centre too, which comes out at −3.07 eV, so neither is given as a value.", "Part of P 3p lies far down, among the s bands, which pull its lower mark down to −12.9 eV, and can pull its centre too, which comes out at −6.82 eV, so neither is given as a value.", "The remaining notes are on the crystal's structure and ground state.", "Another structure of this formula, one from OQMD in space group P-1 too but with its atoms arranged differently, lies 13 meV per atom below the crystal."]}, "run_times": {"this_property": ["Our DFT code, r²SCAN+rVV10 single point with density of states (12 atoms, 4×4×4 k-mesh, 648-point k-mesh for the density of states): 55 s on 16 vCPUs (AMD EPYC)."]}}